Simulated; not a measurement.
{"material": "amorphous SiO₂/largely crystalline HfO₂ with an oxide layer of 75% La and 25% Tc", "family": "dipole layers between amorphous silica and largely crystalline hafnia", "design": {"dopant": "La", "codopant": "Tc", "share": 25}, "added_cations_1e14_per_cm2": {"La": 5.44, "Tc": 1.81}, "method": "Learned potentials made this structure. NEP89 quenched the two films, and PET-MAD relaxed them, and then, with every mass set to 25 u, melted the middle of the stack at 5000 K, held it at 3200 K for 4.5 ps, cooled it to 1400 K in 9 ps and then to 100 K, and relaxed it. r²SCAN at 500 eV (PAW, Γ point, dipole correction) then relaxed it for up to 12 steps, towards 0.12 eV/Å. Atoms tagged 0 stayed where the potentials put them, and those tagged 2 moved as one body. The undoped stacks' and crystalline oxides' values were calculated beforehand in the DFT code, with the same PAW files. A threshold shift is the vacuum step of a blank, which is the same stack with a layer of HfO₂, less this stack's. In trials with Tc alone, no chain of bonds joined the silica to the hafnia in 8 of 11 cells. The shift of such a cell is that of two separate faces with the oxide between them, and not of a bonded gate stack.", "check_against_measurements": "This method missed its check: for six elements, differences between mean shifts were 0.32 V off, where 0.25 was allowed and predicting no change gives 0.44. That supports a large change's direction, and not its size. The other quantities are unchecked. No measured shift was compared for Tc.", "limits": "There is no silicon channel, gate metal or fixed charge, and the layer was put at the interface by hand. The potentials have no explicit long-range electrostatics. PET-MAD's energies favour large dipoles more than r²SCAN's do, so it probably exaggerates differences between layers. The slab's free faces can set its gap. The melt's height is fixed by an assumed volume for each oxide, which the added thickness mostly repeats.", "note": "This is one small glass. Its step scatters from glass to glass by 0.6 to 1.2 V, depending on the layer, so only the mean of many is a prediction. A state's shares are as the DFT code divides it among the atoms, and another division would give other shares.", "zero_of_the_shifts": "The blank only adds HfO₂ to HfO₂, which should shift nothing, yet its vacuum step lies 0.26 ± 0.05 V from that of the stack with no layer, for an unknown cause. So the zero of these shifts is unsure by about that much, and those from the blank were mostly more negative than the measured ones.", "threshold_shift_of_all_cells_V": {"mean": -0.511, "standard_error": 0.071, "cells": 113, "mean_from_the_stack_with_no_layer": -0.247}, "r2SCAN": {"vacuum_step_hafnia_less_silica_eV": -1.996, "slab_gap_eV": 1.117, "highest_filled_state_shares": {"Si": 0.03, "O": 0.94, "Hf": 0.0, "La": 0.02, "Tc": 0.0}, "lowest_empty_state_shares": {"Si": 0.01, "O": 0.51, "Hf": 0.0, "La": 0.01, "Tc": 0.47}, "threshold_shift_V": 0.453, "largest_force_left_eV_per_angstrom": 0.045, "dopants": {"La": {"effective_coordination_number": 5.33, "oxygen_bond_angstrom": 2.439, "share_of_its_oxygens_on_Si": 0.36, "share_of_its_oxygens_on_Hf": 0.57}, "Tc": {"effective_coordination_number": 3.9, "oxygen_bond_angstrom": 1.714, "share_of_its_oxygens_on_Si": 0.12, "share_of_its_oxygens_on_Hf": 0.12}}, "Si_O_Si_bridges": 42, "oxygens_on_one_Si": 12, "O_O_bonds": 0}, "structure_from_the_learned_potentials": {"cell_angstrom": [10.5, 10.5, 30.0], "elements": "Si O Si Si Si O O O O Si O O Si O O O O O Si O O Si O O Si Si O Si O Si O O O O Si O O Si O Si O O O Si Si O Si Si Si O Si O O O Si O O O O O O O O Si O O O O O Si O O Hf O Hf O O O O O O Hf O O O Hf Hf O Hf O O Hf Hf Hf O O Hf O Hf O O Hf Hf Hf O Hf O O O Hf O O Hf Hf Hf O O O O O O Hf O O Hf O O O O O O O O O O Hf O O Hf Hf O O O O O O O O O La O O O O O Tc O La O O O O La La La O La Tc", "tags": "000010011100010000011100110110011101101110000110110000111001101111001000221212122212212122222111211121122122221122122121122111222221111112111111111111111111111111111111", "positions_angstrom": [[8.664, 9.329, 6.192], [10.185, 8.838, 6.131], [7.684, 6.596, 6.045], [7.259, 2.282, 8.471], [7.922, 8.597, 11.641], [2.057, 10.131, 6.113], [5.978, 1.662, 7.678], [2.592, 5.287, 10.981], [3.99, 7.203, 12.042], [2.773, 2.357, 9.059], [9.453, 3.037, 5.199], [3.985, 9.291, 7.589], [4.941, 5.082, 6.219], [9.989, 10.113, 9.514], [10.035, 4.465, 7.448], [1.264, 8.725, 8.177], [8.048, 9.364, 7.712], [1.68, 3.224, 8.245], [7.469, 8.053, 8.512], [8.084, 7.363, 17.314], [3.546, 7.301, 9.427], [1.077, 1.407, 14.593], [6.226, 5.941, 5.702], [8.746, 0.332, 5.582], [5.239, 4.352, 9.14], [3.806, 6.338, 10.704], [8.416, 2.32, 7.356], [9.043, 0.561, 10.424], [4.138, 3.178, 9.289], [5.539, 1.998, 6.132], [4.389, 0.881, 5.861], [6.15, 5.554, 17.024], [0.468, 7.795, 10.525], [7.891, 1.388, 9.651], [3.386, 0.126, 6.903], [2.204, 2.038, 10.562], [0.344, 4.844, 9.882], [2.026, 5.938, 6.066], [8.283, 10.193, 11.549], [6.368, 7.115, 17.4], [6.731, 3.7, 9.077], [6.88, 1.986, 5.209], [7.811, 8.13, 5.444], [4.512, 8.522, 8.89], [0.859, 4.606, 8.362], [10.053, 1.632, 11.132], [1.02, 1.992, 11.66], [1.22, 8.806, 6.556], [1.067, 4.947, 11.317], [5.085, 5.362, 10.399], [9.922, 4.499, 5.819], [8.8, 5.603, 5.423], [1.813, 5.718, 7.667], [5.887, 7.891, 8.371], [0.271, 7.631, 12.133], [0.898, 3.562, 12.19], [6.626, 8.304, 12.515], [4.932, 5.23, 7.822], [3.539, 5.602, 5.6], [1.918, 9.907, 10.526], [1.418, 1.111, 12.987], [0.9, 5.006, 5.302], [4.779, 9.505, 10.129], [0.819, 9.159, 9.665], [7.887, 8.051, 10.081], [9.212, 7.937, 12.441], [4.967, 3.49, 5.908], [1.839, 7.519, 5.813], [1.367, 8.328, 13.072], [8.409, 1.913, 5.785], [7.998, 6.759, 7.66], [3.024, 1.074, 8.146], [6.265, 5.297, 23.276], [7.376, 3.547, 22.985], [4.832, 0.044, 20.706], [10.098, 0.045, 22.788], [4.257, 9.024, 14.348], [7.707, 1.798, 24.799], [5.995, 8.859, 21.212], [4.898, 1.794, 24.751], [10.097, 3.54, 22.783], [3.6, 0.044, 24.374], [1.156, 10.296, 18.969], [2.128, 0.044, 22.982], [7.378, 0.049, 22.986], [1.946, 8.16, 19.414], [1.013, 1.794, 23.264], [6.566, 0.687, 14.423], [1.015, 8.794, 23.267], [2.456, 8.795, 24.797], [2.456, 1.797, 24.79], [8.853, 3.544, 24.372], [1.015, 5.293, 23.265], [2.214, 2.797, 19.677], [8.715, 4.834, 19.077], [8.745, 9.111, 15.175], [6.266, 8.798, 23.274], [5.82, 7.427, 18.843], [0.032, 5.296, 18.154], [5.551, 0.313, 18.921], [4.849, 0.047, 22.791], [7.542, 4.111, 17.469], [5.184, 3.418, 20.545], [8.852, 0.047, 24.374], [7.709, 5.295, 24.801], [2.374, 0.211, 17.259], [10.15, 1.795, 24.744], [4.899, 5.296, 24.75], [2.127, 7.044, 22.983], [6.262, 1.798, 23.274], [5.308, 4.118, 14.02], [10.013, 1.828, 14.852], [3.601, 7.043, 24.375], [3.598, 3.544, 24.374], [0.02, 0.026, 20.578], [10.096, 7.043, 22.784], [4.899, 8.794, 24.747], [4.138, 0.61, 16.472], [2.456, 5.294, 24.796], [0.829, 8.776, 21.102], [6.181, 2.538, 11.884], [8.855, 7.045, 24.375], [7.709, 8.801, 24.801], [0.782, 1.801, 21.063], [5.531, 10.047, 15.621], [3.783, 3.945, 19.196], [4.848, 7.045, 22.791], [10.151, 5.292, 24.74], [4.848, 3.545, 22.792], [2.128, 3.546, 22.979], [10.151, 8.79, 24.743], [9.199, 4.847, 16.522], [8.627, 2.267, 17.494], [8.761, 0.726, 19.951], [6.249, 1.765, 21.209], [4.874, 7.208, 20.587], [0.668, 4.13, 19.702], [7.377, 7.048, 22.991], [7.303, 1.1, 18.618], [7.95, 1.615, 15.538], [3.075, 6.631, 20.003], [5.806, 5.296, 21.077], [0.44, 7.108, 18.581], [2.174, 2.128, 17.877], [3.662, 1.831, 20.718], [1.913, 2.761, 14.959], [3.584, 9.088, 20.293], [8.079, 3.211, 13.926], [1.448, 0.094, 15.491], [5.448, 6.829, 13.824], [0.404, 5.968, 12.403], [2.621, 8.713, 17.479], [5.918, 8.058, 16.162], [6.589, 2.934, 16.151], [7.884, 6.475, 14.602], [8.797, 7.498, 15.632], [6.685, 3.075, 19.113], [3.532, 4.008, 16.378], [7.057, 5.156, 12.264], [7.26, 0.135, 16.837], [10.465, 7.006, 15.477], [1.384, 4.816, 16.722], [2.322, 7.866, 15.231], [3.588, 9.656, 11.96], [9.048, 3.275, 20.622], [3.526, 5.983, 15.16], [0.084, 4.322, 14.762], [6.646, 3.691, 13.01]]}, "structure_after_r2SCAN": {"cell_angstrom": [10.5, 10.5, 30.0], "elements": "Si O Si Si Si O O O O Si O O Si O O O O O Si O O Si O O Si Si O Si O Si O O O O Si O O Si O Si O O O Si Si O Si Si Si O Si O O O Si O O O O O O O O Si O O O O O Si O O Hf O Hf O O O O O O Hf O O O Hf Hf O Hf O O Hf Hf Hf O O Hf O Hf O O Hf Hf Hf O Hf O O O Hf O O Hf Hf Hf O O O O O O Hf O O Hf O O O O O O O O O O Hf O O Hf Hf O O O O O O O O O La O O O O O Tc O La O O O O La La La O La Tc", "tags": "000010011100010000011100110110011101101110000110110000111001101111001000221212122212212122222111211121122122221122122121122111222221111112111111111111111111111111111111", "positions_angstrom": [[8.664, 9.329, 6.192], [10.185, 8.838, 6.131], [7.684, 6.596, 6.045], [7.259, 2.282, 8.471], [7.992, 8.663, 11.614], [2.057, 10.131, 6.113], [5.978, 1.662, 7.678], [2.614, 5.3, 10.964], [4.029, 7.225, 12.016], [2.804, 2.376, 9.032], [9.453, 3.037, 5.199], [3.985, 9.291, 7.589], [4.941, 5.082, 6.219], [9.975, 10.138, 9.441], [10.035, 4.465, 7.448], [1.264, 8.725, 8.177], [8.048, 9.364, 7.712], [1.68, 3.224, 8.245], [7.469, 8.053, 8.512], [8.229, 7.615, 17.154], [3.547, 7.302, 9.421], [1.118, 1.507, 14.486], [6.226, 5.941, 5.702], [8.746, 0.332, 5.582], [5.265, 4.357, 9.125], [3.834, 6.343, 10.692], [8.416, 2.32, 7.356], [9.078, 0.602, 10.374], [4.177, 3.175, 9.261], [5.539, 1.998, 6.132], [4.389, 0.881, 5.861], [6.286, 5.814, 16.886], [0.502, 7.834, 10.506], [7.875, 1.386, 9.65], [3.386, 0.126, 6.903], [2.274, 2.086, 10.549], [0.336, 4.874, 9.873], [2.026, 5.938, 6.066], [8.398, 10.241, 11.548], [6.501, 7.375, 17.236], [6.759, 3.721, 9.045], [6.88, 1.986, 5.209], [7.811, 8.13, 5.444], [4.512, 8.522, 8.89], [0.859, 4.606, 8.362], [10.094, 1.703, 11.024], [1.052, 2.025, 11.588], [1.22, 8.806, 6.556], [1.089, 4.976, 11.285], [5.106, 5.357, 10.398], [9.922, 4.499, 5.819], [8.8, 5.603, 5.423], [1.813, 5.718, 7.667], [5.887, 7.891, 8.371], [0.325, 7.674, 12.109], [0.92, 3.59, 12.149], [6.696, 8.443, 12.505], [4.932, 5.23, 7.822], [3.539, 5.602, 5.6], [1.86, 10.001, 10.501], [1.451, 1.137, 12.906], [0.9, 5.006, 5.302], [4.771, 9.516, 10.118], [0.804, 9.203, 9.636], [7.911, 8.084, 10.076], [9.27, 7.981, 12.425], [4.967, 3.49, 5.908], [1.839, 7.519, 5.813], [1.431, 8.365, 13.04], [8.409, 1.913, 5.785], [7.998, 6.759, 7.66], [3.024, 1.074, 8.146], [6.47, 5.603, 23.066], [7.581, 3.853, 22.775], [5.016, 0.334, 20.508], [10.303, 0.35, 22.578], [4.278, 9.172, 14.287], [7.912, 2.104, 24.589], [6.203, 9.175, 20.999], [5.103, 2.1, 24.541], [10.302, 3.846, 22.573], [3.805, 0.35, 24.164], [1.348, 10.578, 18.796], [2.333, 0.349, 22.772], [7.583, 0.355, 22.776], [2.144, 8.434, 19.256], [1.218, 2.1, 23.054], [6.592, 0.916, 14.205], [1.22, 9.1, 23.057], [2.661, 9.101, 24.587], [2.66, 2.103, 24.58], [9.057, 3.85, 24.162], [1.22, 5.599, 23.055], [2.392, 3.083, 19.49], [8.883, 5.08, 18.874], [8.732, 9.243, 14.952], [6.47, 9.104, 23.064], [5.975, 7.747, 18.664], [0.194, 5.571, 17.95], [5.673, 0.641, 18.702], [5.054, 0.353, 22.581], [7.682, 4.369, 17.265], [5.365, 3.71, 20.33], [9.057, 0.352, 24.164], [7.914, 5.601, 24.591], [2.544, 0.466, 17.09], [10.355, 2.101, 24.534], [5.104, 5.602, 24.54], [2.332, 7.35, 22.773], [6.467, 2.103, 23.064], [5.469, 4.349, 13.726], [10.061, 1.952, 14.687], [3.806, 7.349, 24.165], [3.803, 3.85, 24.164], [0.184, 0.304, 20.375], [10.3, 7.349, 22.574], [5.104, 9.1, 24.537], [4.256, 0.948, 16.218], [2.66, 5.6, 24.586], [1.008, 9.06, 20.902], [6.372, 2.73, 11.64], [9.06, 7.35, 24.165], [7.914, 9.106, 24.591], [0.956, 2.081, 20.845], [5.605, 10.28, 15.431], [3.972, 4.204, 18.954], [5.052, 7.351, 22.58], [10.355, 5.598, 24.53], [5.052, 3.85, 22.582], [2.332, 3.852, 22.769], [10.356, 9.096, 24.533], [9.312, 5.181, 16.328], [8.738, 2.534, 17.22], [8.948, 1.03, 19.7], [6.452, 2.067, 20.998], [5.056, 7.51, 20.417], [0.859, 4.424, 19.491], [7.582, 7.354, 22.781], [7.449, 1.372, 18.387], [7.979, 1.855, 15.296], [3.258, 6.908, 19.846], [5.992, 5.59, 20.866], [0.688, 7.386, 18.308], [2.353, 2.388, 17.704], [3.848, 2.14, 20.542], [1.982, 2.842, 14.846], [3.768, 9.37, 20.146], [8.198, 3.432, 13.729], [1.494, 0.225, 15.422], [5.54, 6.964, 13.766], [0.45, 6.008, 12.381], [2.897, 9.001, 17.358], [6.085, 8.292, 15.98], [6.646, 3.207, 15.966], [7.977, 6.625, 14.451], [8.872, 7.657, 15.458], [6.844, 3.348, 18.894], [3.733, 4.097, 16.215], [7.306, 5.355, 11.971], [7.341, 0.386, 16.617], [10.543, 7.26, 15.312], [1.505, 5.032, 16.522], [2.425, 7.96, 15.244], [3.545, 9.692, 11.92], [9.217, 3.54, 20.427], [3.703, 6.112, 15.128], [0.213, 4.449, 14.618], [6.82, 3.923, 12.725]]}, "run_times": ["melt and quench of 2 cells with the learned potential PET-MAD, 64 runs (168 atoms): 2,134 to 11,784 s each on 4 vCPUs (AMD EPYC, Intel Xeon).", "r²SCAN relaxation, 128 runs (168 atoms): 155 to 1,141 s each on 16 vCPUs (AMD EPYC, Intel Xeon).", "HSE06 single point, 4 runs (168 atoms): 984 to 2,833 s each on 16 vCPUs (AMD EPYC, Intel Xeon)."]}